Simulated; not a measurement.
{"formula": "Ni4InSb12", "space_group": "Im-3", "property": "orbital make-up of the electronic states", "method": {"name": "r²SCAN, with Löwdin's projections of the states", "program": "our DFT code", "known_error": "In our tests on 61 crystals, our DFT code and VASP agreed within 0.05 eV on a centre and 1 point on a share nine times in ten, but another choice of orbitals often changes a share by 10 to 60% of itself, and typically moves a centre by 0.1 eV, or by 0.3 for an early metal's d and 0.7 for a metal's p."}, "notes": ["Our DFT code projects the states on free atoms' orbitals, made orthogonal by Löwdin's method, and our own script averages over energy, so counts and shares are approximate.", "A shell's centre is the mean energy of the middle 80% of its filled states, over all its element's atoms, and its marks are the means around their 10% and 90% points. Its count includes its share of the bonds, so a formally empty shell has one too.", "Energies are from the Fermi level, and states are counted down to −12 eV, or −17 for In 5s, In 5p, Sb 5s and Sb 5p. A shell may have gaps between its marks, so its centre is a mean and needn't be a level. Weight in a distant band can pull a mark far out, and the centre too.", "Densities of states are of both spins, and are converged to about 5%, except beside narrow peaks and in dips. Those at the Fermi level are averaged over about 0.1 eV, so beside a steep edge they take in its tail.", "The rest of the states lies in shells that aren't named, such as most elements' outer s, or in no orbital, as between the atoms. Most metals' empty p shells aren't projected on, so their neighbours' counts and shares take in part of that weight.", "These states are calculated without spin–orbit coupling, which would split In 5p and Sb 5p."], "values": {"filled_shells": {"Ni 3d": {"electrons_per_atom": 8.9, "centre_eV": -2.52, "lower_mark_eV": -3.7, "upper_mark_eV": -1.5}, "In 5s": {"electrons_per_atom": 1.7, "centre_eV": -4.41, "lower_mark_eV": -7.5, "upper_mark_eV": -1.8}, "In 5p": {"electrons_per_atom": 1.4, "centre_eV": null, "lower_mark_eV": null, "upper_mark_eV": -0.4}, "Sb 5s": {"electrons_per_atom": 1.8, "centre_eV": -9.53, "lower_mark_eV": -12.0, "upper_mark_eV": -4.3}, "Sb 5p": {"electrons_per_atom": 3.3, "centre_eV": -3.55, "lower_mark_eV": -7.7, "upper_mark_eV": -1.2}}, "states_at_the_fermi_level_per_eV_per_atom": 0.54, "mean_states_per_eV_per_atom_in_ranges_from_the_fermi_level": {"−1.5 to 0 eV": 0.36, "−0.3 to 0 eV": 0.52, "0 to 0.3 eV": 0.49, "0 to 1.5 eV": 0.51}, "shares_at_the_fermi_level_percent": {"Sb 5p": 49, "Ni 3d": 29, "Sb 5s": 13, "In 5p": 4, "the rest": 4}, "states_at_the_fermi_level_per_eV_per_atom_of_its_element": {"Ni 3d": 0.67, "In 5s": 0.042, "In 5p": 0.38, "Sb 5s": 0.096, "Sb 5p": 0.38}}, "structure": {"cell": {"a": 9.254}, "sites": [["Ni", "8c", 0.25, 0.25, 0.25], ["In", "2a", 0, 0, 0], ["Sb", "24g", 0, 0.1591, 0.3375]], "relaxed_in": "r²SCAN", "starting_structure": "a calculated one from the Alexandria database"}, "ground_state": {"method": "r²SCAN", "program": "our DFT code", "energy_above_hull_meV_per_atom": 62, "magnetic_order": "none"}, "notes_on_the_results": {"notes": ["Part of In 5p lies far down, among the s bands, which pull its lower mark down to −11.5 eV, and can pull its centre too, which comes out at −5.33 eV, so neither is given as a value.", "Within 1.5 eV of the Fermi level the density of states, per eV and atom and averaged over about 0.1 eV, is highest (0.74) at the lower end of that range. Within 1.5 eV of the Fermi level it is lowest (0.030) at −0.85 eV."]}, "run_times": {"this_property": ["Our DFT code, r²SCAN single point with density of states (17 atoms, 6×6×6 k-mesh, 10×10×10 k-mesh for the density of states): 57 s on 16 vCPUs (Intel Xeon)."]}}